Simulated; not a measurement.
{"formula": "Ni2HfTe3", "space_group": "P2_1/m", "property": "one free layer's structure and bands, and the energy to peel it off the crystal", "method": {"name": "r²SCAN+rVV10", "program": "dft", "known_error": "Layers with moments or a Hubbard U are all but untested against measurement, and in our tests of r²SCAN+rVV10 on others its exfoliation energies lay within the wide scatter of measurements for three crystals and 35% under the one measurement for a fourth, and of gapless layers only graphene has been compared, whose work function it put 0.3 eV too low."}, "notes": ["The layer's values leave out spin–orbit coupling.", "The free layer keeps the order of spins that it has within the crystal, and no other was tried.", "r²SCAN can give a metal moments that the real one lacks, so the layer's may be false, and so may the bands that it has with them.", "The shortest contact between the crystal's layers is Te–Te.", "The layer was relaxed with about 14 Å of vacuum between its images, keeping its symmetry, and wasn't tested for distortions or unstable vibrations. Its cell is converged to about 0.3% by its stress, with any steps made between relaxations in fixed cells.", "The space group and the ground state are the bulk crystal's, as are the sizes of the errors in the later notes, though their warnings about the method hold for the layer too."], "caution": "The crystal's structure or ground state is in some doubt; see the notes after the results.", "values": {"exfoliation_energy_meV_per_Å2": 22.0, "exfoliation_energy_meV_per_atom": 77, "layer_band_gap_eV": 0.0, "layer_states_at_fermi_level_per_eV_per_atom": 0.44, "layer_work_function_eV": 4.87, "layer_magnetic_order": "ferromagnetic", "layer_net_moment_μB_per_formula_unit": 1.12, "layer_thickness_between_outermost_nuclei_Å": 3.81, "layer_strain_when_freed_percent": {"least": -0.4, "greatest": -0.1}, "layer_spacing_in_the_crystal_Å": 6.76, "shortest_contact_between_layers_Å": 3.9}, "structure": {"free_layer": {"layer_group_in_its_standard_setting": "p2_1/m11", "cell": {"a": 3.864, "b": 10.867, "gamma": 90.0}, "columns": ["element", "x", "y", "height_Å", "moment_within_its_sphere_μB"], "atoms": [["Ni", 0.75, 0.9619, -0.714, 0.23], ["Ni", 0.25, 0.419, -0.03, 0.68], ["Ni", 0.75, 0.581, 0.03, 0.68], ["Ni", 0.25, 0.0381, 0.714, 0.23], ["Hf", 0.75, 0.1986, -0.093, 0.01], ["Hf", 0.25, 0.8014, 0.093, 0.01], ["Te", 0.25, 0.0686, -1.905, 0.02], ["Te", 0.75, 0.7456, -1.869, 0.03], ["Te", 0.75, 0.4096, -1.706, 0.06], ["Te", 0.25, 0.5904, 1.706, 0.06], ["Te", 0.25, 0.2545, 1.869, 0.03], ["Te", 0.75, 0.9314, 1.905, 0.02]], "relaxed_in": "r²SCAN+rVV10"}, "bulk_crystal": {"cell": {"a": 7.467, "b": 3.868, "c": 10.269, "beta": 105.91}, "sites": [["Ni", "2e", 0.0408, 0.25, 0.431], ["Ni", "2e", 0.5905, 0.25, 0.0886], ["Hf", "2e", 0.202, 0.25, 0.6984], ["Te", "2e", 0.582, 0.25, 0.8421], ["Te", "2e", 0.732, 0.25, 0.5067], ["Te", "2e", 0.9528, 0.25, 0.1651]], "relaxed_in": "r²SCAN+rVV10", "starting_structure": "a calculated one, made by putting other elements into a structure from the Materials Project or the Crystallography Open Database and relaxing it with the learned potential PET-OMat"}}, "ground_state": {"method": "r²SCAN+rVV10", "program": "dft", "energy_above_hull_meV_per_atom": 60, "magnetic_order": "ferromagnetic", "kind_of_order_is_decided_in_this_method": false}, "notes_on_the_results": {"notes": ["The remaining notes are on the crystal's structure and ground state.", "The magnetic order is undecided, since the lowest states are too close to rank with confidence. DFT often gives a metal weak moments that the real one lacks, so this one's may not be real."]}, "run_times": {"this_property": ["r²SCAN+rVV10 single point, 12 runs (12 atoms, spin-polarised): from 25 s (70 k-points, cell with vacuum) to 4.5 min (700 k-points) on 16 vCPUs, summing to 23 min.", "r²SCAN+rVV10 relaxation in a fixed cell, 4 runs (12 atoms, 70 k-points, spin-polarised, cell with vacuum): from 22 s (4 steps) to 62 s (5 steps) on 16 vCPUs (AMD EPYC), summing to 3.0 min.", "r²SCAN+rVV10 single point with band energies (12 atoms, 70 k-points, bands at 103 k-points, spin-polarised, cell with vacuum): 54 s on 16 vCPUs (AMD EPYC).", "Together these used 7.2 vCPU-hours."]}}